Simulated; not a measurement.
{"formula": "SrTi4(PO4)6", "space_group": "R-3", "property": "Seebeck coefficient against doping and temperature", "of": {"carriers": "electrons"}, "method": {"name": "Boltzmann equation at a constant relaxation time, on HSE06's bands with spin–orbit coupling, as our own script fitted them to its levels and r²SCAN's", "program": "The DFT code and BoltzTraP2 26.3.1", "known_error": "In our only tests with gaps over 1 eV in r²SCAN, on three oxides and TiCoSb, whose gaps reach 2.2 eV, it fell short of all 14 measured coefficients, typically by a third."}, "notes": ["BoltzTraP2 interpolated the bands from 21 k-points that symmetry leaves distinct, and misses further points near the edges by about 4 meV.", "Each mass is that of one parabolic band with as many electrons and the same conductivity or Seebeck coefficient.", "The values without an axis are for grains of all orientations side by side.", "While one sign of carrier conducts, the coefficient depends on how the relaxation time changes with energy, and not on its length. The second set of values has scattering in proportion to the density of states, which in doped crystals missed measurements by more, nearly always falling short, and sometimes had the wrong sign.", "Doping only moves the Fermi level in the static crystal's bands, which is crude at 10²¹ per cm³. Phonon drag and polarons are left out, and whether the crystal can be so doped or so heated isn't calculated.", "The remaining notes are on the crystal's structure and ground state.", "In a wide-gap oxide of Ti, V, Nb, Ta, Mo or W, the gap in r²SCAN is typically 0 to 15% below the measured edge of absorption, by our tests."], "caution": "Some of these results are doubtful; see the notes after them.", "structure": {"cell": {"a": 8.323, "c": 22.684}, "sites": [["Sr", "3a", 0, 0, 0], ["Ti", "6c", 0, 0, 0.1492], ["Ti", "6c", 0, 0, 0.3548], ["P", "18f", 0.003, 0.2856, 0.7482], ["O", "18f", 0.0142, 0.1889, 0.0908], ["O", "18f", 0.0142, 0.8187, 0.1942], ["O", "18f", 0.0716, 0.2179, 0.4002], ["O", "18f", 0.0767, 0.2187, 0.6976]], "relaxed_in": "r²SCAN", "starting_structure": "a calculated one from the Materials Project"}, "values": {"net_doping_per_cm3": [1e+18, 1e+19, 1e+20, 1e+21], "seebeck_coefficient_microvolt_per_K": {"300 K": [-798, -600, -401, -202], "600 K": [-853, -654, -456, -258], "900 K": [-884, -686, -488, -289]}, "seebeck_coefficient_with_scattering_by_density_of_states_microvolt_per_K": {"300 K": [-804, -606, -408, -215], "600 K": [-860, -662, -464, -265], "900 K": [-888, -689, -491, -292]}, "seebeck_coefficient_by_axis_microvolt_per_K": {"a": {"300 K": [-831, -633, -434, -235], "600 K": [-875, -677, -478, -279], "900 K": [-898, -700, -502, -302]}, "c": {"300 K": [-779, -581, -382, -181], "600 K": [-834, -636, -437, -239], "900 K": [-871, -672, -474, -276]}}, "conductivity_over_relaxation_time_1e18_per_ohm_m_s": {"300 K": [0.00083, 0.0083, 0.082, 0.75], "600 K": [0.00053, 0.0053, 0.053, 0.51], "900 K": [0.00042, 0.0042, 0.042, 0.4]}, "conductivity_over_relaxation_time_by_axis_1e18_per_ohm_m_s": {"a": {"300 K": [0.00045, 0.0045, 0.045, 0.44], "600 K": [0.00037, 0.0037, 0.037, 0.36], "900 K": [0.00031, 0.0031, 0.031, 0.31]}, "c": {"300 K": [0.0016, 0.016, 0.16, 1.4], "600 K": [0.00086, 0.0086, 0.086, 0.8], "900 K": [0.00063, 0.0063, 0.062, 0.59]}}, "fermi_level_above_the_conduction_band_bottom_eV": {"300 K": [-0.2, -0.14, -0.08, -0.02], "600 K": [-0.44, -0.32, -0.2, -0.08], "900 K": [-0.69, -0.51, -0.33, -0.15]}, "conductivity_mass_in_electron_masses": {"300 K": [34, 34, 34, 38], "600 K": [53, 53, 53, 56], "900 K": [67, 68, 68, 70]}, "seebeck_mass_in_electron_masses": {"300 K": [11, 11, 11, 9.8], "600 K": [8.1, 8.1, 8.1, 7.8], "900 K": [6.9, 6.9, 6.9, 6.7]}, "highest_power_factor_over_relaxation_time_1e10_W_per_m_K2_s": {"300 K": 3.1, "600 K": 3.4, "900 K": 3.4}, "doping_at_that_power_factor_per_cm3": {"300 K": 1e+21, "600 K": 1e+21, "900 K": 1e+21}, "seebeck_coefficient_at_that_power_factor_microvolt_per_K": {"300 K": -202, "600 K": -258, "900 K": -289}, "gap_of_these_bands_eV": 4.67}, "ground_state": {"method": "r²SCAN", "program": "dft", "energy_above_hull_meV_per_atom": 0, "magnetic_order": "none"}, "notes_on_the_results": {"notes": ["The electrons are so heavy that they may hop rather than move in bands, which the calculation assumes.", "The bands are r²SCAN's, corrected by a fit to HSE06's own levels at 23 k-points. Near the edges the fit misses a point that is left out of it by about 2 meV, on average.", "The bands have a gap of 4.67 eV, against a gap of 3.38 eV in r²SCAN with spin–orbit coupling.", "Within 0.3 eV of their bottom, the conduction bands have minima at the zone-boundary point k = (0, 0.5, 1) (one valley), at the zone-boundary point k = (0, 0.5, 1) (3 valleys, 0.03 eV higher), at the zone-boundary point k = (0, 0.5, 1) (3 valleys, 0.09 eV higher), at Γ (one valley, 0.09 eV higher) and further off at other points. Here k is in the reciprocal axes of the conventional cell. Valleys with a barrier of under 15 meV between them count as one.", "The highest power factor is sought among the dopings of 10¹⁷ to 10²¹ per cm³ that give the coefficient the carriers' own sign, and leave the Fermi level within 0.5 eV of the gap. At 300, 600 and 900 K it is still rising at one of those limits."]}, "run_times": {"this_property": ["r²SCAN+SOC single point with band energies, 4 runs (35 atoms, 25 k-points): from 17 s (bands at 4 k-points) to 47 s (bands at 39 k-points) on 16 vCPUs (AMD EPYC), summing to 1.9 min.", "Gaussian-process model of a hybrid's correction to the bands, 3 runs: 1 to 2 s each on 4 vCPUs (AMD EPYC), summing to 4 s.", "HSE06+SOC single point with band energies, 3 runs (35 atoms, 2×2×2 k-mesh, light settings): from 44 s (bands at 1 k-point) to 2.6 min (bands at 9 k-points) on 32 vCPUs (AMD EPYC), summing to 5.9 min.", "BoltzTraP2, band interpolation and Boltzmann transport (35 atoms, 29 bands, 21 irreducible k-points): 5 s on 4 vCPUs (AMD EPYC).", "BoltzTraP2, band interpolation and search for valleys (35 atoms, 29 bands, 21 irreducible k-points): 2 s on 4 vCPUs (AMD EPYC).", "Together these used 3.6 vCPU-hours."]}}